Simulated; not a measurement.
{"formula": "CaYRhPt", "space_group": "P4mm", "property": "relaxed structure and formation energy", "method": {"name": "r²SCAN", "program": "our DFT code", "known_error": "On alloys and other crystals with few anions or none in our tests, it missed measured formation enthalpies by 0.05 eV per atom and volumes by 1.5% on average. Its competing phases and elements may have used any of our builds. Put on one zero, their energies agreed within 0.13 meV per atom in nine of ten, but about one magnetic run in fifty ended in another state."}, "notes": ["A learned potential took the relaxation's first steps, and DFT finished it. No distortion of lower symmetry was looked for, except any that an order of spins or orbitals brings, so the crystal may be unstable against one.", "The values with spin–orbit coupling rest on a further run, with no atom moved. All the others leave it out. In our tests on six compounds, our DFT code and VASP differed by 0.01 eV per atom on average in the coupling's effect on the formation energy.", "The hull is built from a list of measured and predicted phases of these elements, in the same method. Most of those were relaxed by a learned potential and then loosely by DFT, which in a few left the potential's cell as it was.", "In our tests the cohesive energies of 22 transition metals missed by 0.4 eV per atom on average, and a compound carries its elements' errors in proportion.", "The states at the Fermi level are averaged over about 0.1 eV.", "The formation energy is relative to fcc Ca, hcp Y (ferromagnetic in r²SCAN, unlike the real metal; the moments lower that metal by about 40 meV per Y atom), fcc Rh and fcc Pt.", "Our list of phases has no other structure of this formula, so none was compared."], "structure": {"cell": {"a": 3.434, "c": 6.957}, "sites": [["Ca", "1a", 0, 0, 0], ["Y", "1a", 0, 0, 0.4942], ["Rh", "1b", 0.5, 0.5, 0.2662], ["Pt", "1b", 0.5, 0.5, 0.7332]], "relaxed_in": "r²SCAN", "before_relaxation": {"source": "a calculated one from the Alexandria database", "space_group": "P4mm", "cell": {"a": 3.432, "c": 7.138}, "sites": [["Ca", "1a", 0, 0, 0], ["Y", "1a", 0, 0, 0.4969], ["Rh", "1b", 0.5, 0.5, 0.2665], ["Pt", "1b", 0.5, 0.5, 0.7338]]}}, "values": {"formation_energy_eV_per_atom": -0.892, "energy_above_hull_meV_per_atom": 52, "cohesive_energy_eV_per_atom": 5.22, "band_gap_eV": 0.0, "states_at_fermi_level_per_eV_per_atom": 0.28, "unenhanced_sommerfeld_coefficient_mJ_per_K2_per_mol_of_atoms": 0.65, "density_g_per_cm3": 8.64, "volume_Å3_per_atom": 20.51, "magnetic_order": "none", "formation_energy_with_spin_orbit_eV_per_atom": -0.865, "band_gap_with_spin_orbit_eV": 0.0, "states_at_fermi_level_with_spin_orbit_per_eV_per_atom": 0.21, "dimensions_of_bonding": 3, "is_polar": true, "nearest_neighbours_Å": {"Y–Rh": 2.9, "Y–Pt": 2.94, "Ca–Rh": 3.05}, "neighbours": {"Ca": "4 Rh at 3.05 Å, 4 Pt at 3.06 Å, 4 Ca at 3.43 Å and 2 Y at 3.44 and 3.52 Å", "Y": "4 Rh at 2.90 Å, 4 Pt at 2.94 Å, 4 Y at 3.43 Å and 2 Ca at 3.44 and 3.52 Å", "Rh": "4 Y at 2.90 Å, 4 Ca at 3.05 Å, 1 Pt at 3.25 Å and 4 Rh at 3.43 Å", "Pt": "4 Y at 2.94 Å, 4 Ca at 3.06 Å, 1 Rh at 3.25 Å and 4 Pt at 3.43 Å"}, "lowest_mixture_of_other_formulas": [{"formula": "Ca3Pt2", "space_group": "R-3", "share_of_atoms": 0.417, "formation_energy_eV_per_atom": -0.911, "structure_is_from": "the Materials Project"}, {"formula": "YRh2", "space_group": "Fd-3m", "share_of_atoms": 0.25, "formation_energy_eV_per_atom": -0.774, "structure_is_from": "the Materials Project"}, {"formula": "YPt", "space_group": "Pnma", "share_of_atoms": 0.167, "formation_energy_eV_per_atom": -1.351, "structure_is_from": "the Materials Project"}, {"formula": "YRh", "space_group": "Pm-3m", "share_of_atoms": 0.167, "formation_energy_eV_per_atom": -0.874, "structure_is_from": "the Materials Project"}], "energy_above_that_mixture_meV_per_atom": 52}, "notes_on_the_results": {"notes": ["No lower state came from starting with parallel or opposed spins. The first, coarse run had moments, which died in the relaxation.", "It has no gap, as the valence and conduction bands overlap, by at least 0.42 eV.", "With spin–orbit coupling it has no gap, as the valence and conduction bands overlap by at least 0.25 eV. Without it there is none, as they overlap by at least 0.42 eV. The two overlaps come from different k-points, so a change in them needn't all be the coupling's."]}, "run_times": {"relaxation_and_ground_state": ["The learned potential PET-MAD, first guess at the structure, which DFT may not use (4 atoms): 12 s on 4 vCPUs (AMD EPYC).", "Our DFT code, r²SCAN single point, 10 runs: from 7 s (4 atoms, 400 k-points, light settings) to 33 s (8 atoms, 192 k-points, spin-polarised, light settings) on 4 vCPUs (AMD EPYC), summing to 2.5 min.", "Our DFT code, r²SCAN relaxation, 2 runs (4 atoms, 486 k-points, spin-polarised, 8 steps): 37 to 43 s each on 4 vCPUs (AMD EPYC).", "Our DFT code, r²SCAN relaxation (4 atoms, 2,560 k-points, 6 steps): 17 s on 16 vCPUs (AMD EPYC).", "Our DFT code, r²SCAN single point with band energies, 3 runs (4 atoms, 512 k-points): from 9 s (bands at 23 k-points) to 12 s (bands at 234 k-points) on 4 vCPUs (AMD EPYC), summing to 30 s.", "Our DFT code, r²SCAN single point with band energies (4 atoms, 512 k-points, bands at 745 k-points): 8 s on 16 vCPUs (AMD EPYC).", "Our DFT code, r²SCAN single point with density of states (4 atoms, 1,728 k-points): 21 s on 4 vCPUs (AMD EPYC).", "Our DFT code, r²SCAN+SOC single point with density of states (4 atoms, 1,728 k-points): 21 s on 16 vCPUs (AMD EPYC).", "Our DFT code, r²SCAN+SOC single point with band energies (4 atoms, 1,728 k-points, bands at 13 k-points): 17 s on 16 vCPUs (AMD EPYC).", "Together these used 36 vCPU-minutes."]}}